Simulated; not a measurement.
{"formula": "Sr(ClO4)2·4H2O", "space_group": "P-1", "property": "one free layer's structure and bands, and the energy to peel it off the crystal", "method": {"name": "r²SCAN+rVV10, with HSE06 for the gap that is marked so", "program": "dft", "known_error": "In our tests its exfoliation energies lay within the wide scatter of measurements for three crystals and 35% under the one measurement for a fourth, the gaps of 11 monolayers were on average a fifth narrower than tunnelling spectra give on a substrate (which itself narrows them), and the ionisation energies of three dichalcogenides were within 0.15 eV of the usual values on a substrate, so that with the narrow gaps their affinities came out 0.4 to 0.6 eV too large, while wide-gap BN's ionisation energy was 1.5 eV too small. Those tests were all without HSE06."}, "notes": ["The layers touch through hydrogen atoms and may be held by hydrogen bonds, which hold none of the crystals in our tests.", "The layer's values leave out spin–orbit coupling.", "The shortest contact between the crystal's layers is H–O.", "The layer was relaxed with about 14 Å of vacuum between its images, keeping its symmetry, and wasn't tested for distortions or unstable vibrations. Its cell is converged to about 0.3% by its stress, with any steps made between relaxations in fixed cells.", "The space group and the ground state are the bulk crystal's, as are the sizes of the errors in the later notes, though their warnings about the method hold for the layer too.", "The remaining notes are on the crystal's structure and ground state.", "The gap in r²SCAN+rVV10 is typically 20 to 30% too narrow, by our tests."], "caution": "Some of these results are doubtful; see the notes after them.", "values": {"exfoliation_energy_meV_per_Å2": 23.0, "exfoliation_energy_meV_per_atom": 25, "exfoliation_energy_without_relaxing_the_layer_meV_per_Å2": 31.2, "layer_band_gap_eV": 6.49, "layer_gap_is_direct": true, "layer_valence_top_at": "Γ", "layer_conduction_bottom_at": "Γ", "layer_band_gap_hse06_eV": 7.73, "layer_ionisation_energy_eV": 8.1, "layer_electron_affinity_eV": 1.61, "layer_magnetic_order": "none", "layer_thickness_between_outermost_nuclei_Å": 8.97, "layer_strain_when_freed_percent": {"least": -5.6, "greatest": 4.2}, "layer_spacing_in_the_crystal_Å": 9.72, "shortest_contact_between_layers_Å": 1.78}, "structure": {"free_layer": {"layer_group_in_its_standard_setting": "p-1", "cell": {"a": 7.287, "b": 7.158, "gamma": 111.28}, "columns": ["element", "x", "y", "height_Å"], "atoms": [["Sr", 0.0576, 0.5718, -2.203], ["Sr", 0.9424, 0.4282, 2.203], ["H", 0.8022, 0.6426, -4.485], ["H", 0.7344, 0.4137, -4.347], ["H", 0.3037, 0.9278, -3.925], ["H", 0.437, 0.8057, -3.89], ["H", 0.3612, 0.9695, -1.018], ["H", 0.4685, 0.8208, -0.987], ["H", 0.9212, 0.1945, -0.426], ["H", 0.1492, 0.275, -0.265], ["H", 0.8508, 0.725, 0.265], ["H", 0.0788, 0.8055, 0.426], ["H", 0.5315, 0.1792, 0.987], ["H", 0.6388, 0.0305, 1.018], ["H", 0.563, 0.1943, 3.89], ["H", 0.6963, 0.0722, 3.925], ["H", 0.2656, 0.5863, 4.347], ["H", 0.1978, 0.3574, 4.485], ["Cl", 0.8596, 0.9926, -2.811], ["Cl", 0.4804, 0.3551, -2.037], ["Cl", 0.5196, 0.6449, 2.037], ["Cl", 0.1404, 0.0074, 2.811], ["O", 0.85, 0.5348, -4.338], ["O", 0.3002, 0.7919, -3.954], ["O", 0.7257, 0.8775, -3.831], ["O", 0.938, 0.2017, -3.189], ["O", 0.4898, 0.2334, -3.164], ["O", 0.0209, 0.9208, -2.671], ["O", 0.3866, 0.494, -2.415], ["O", 0.6763, 0.4666, -1.545], ["O", 0.7578, 0.9712, -1.54], ["O", 0.3662, 0.2268, -0.966], ["O", 0.339, 0.828, -0.916], ["O", 0.0343, 0.3134, -0.2], ["O", 0.9657, 0.6866, 0.2], ["O", 0.661, 0.172, 0.916], ["O", 0.6338, 0.7732, 0.966], ["O", 0.2422, 0.0288, 1.54], ["O", 0.3237, 0.5334, 1.545], ["O", 0.6134, 0.506, 2.415], ["O", 0.9791, 0.0792, 2.671], ["O", 0.5102, 0.7666, 3.164], ["O", 0.062, 0.7983, 3.189], ["O", 0.2743, 0.1225, 3.831], ["O", 0.6998, 0.2081, 3.954], ["O", 0.15, 0.4652, 4.338]], "relaxed_in": "r²SCAN+rVV10"}, "bulk_crystal": {"cell": {"a": 7.034, "b": 7.36, "c": 9.736, "alpha": 87.54, "beta": 86.65, "gamma": 72.6}, "sites": [["Sr", "2i", 0.0423, 0.428, 0.226], ["H", "2i", 0.0817, 0.2169, 0.9696], ["H", "2i", 0.1503, 0.7315, 0.0271], ["H", "2i", 0.2305, 0.6694, 0.5197], ["H", "2i", 0.2468, 0.4527, 0.5117], ["H", "2i", 0.2704, 0.1425, 0.4686], ["H", "2i", 0.3463, 0.0417, 0.122], ["H", "2i", 0.4312, 0.2008, 0.3798], ["H", "2i", 0.4467, 0.1905, 0.0624], ["Cl", "2i", 0.1375, 0.0171, 0.7146], ["Cl", "2i", 0.4729, 0.6615, 0.2051], ["O", "2i", 0.0136, 0.0803, 0.2731], ["O", "2i", 0.0405, 0.6788, 0.0166], ["O", "2i", 0.0431, 0.2167, 0.682], ["O", "2i", 0.1859, 0.5685, 0.5636], ["O", "2i", 0.2386, 0.9962, 0.8416], ["O", "2i", 0.2924, 0.2466, 0.4116], ["O", "2i", 0.2797, 0.9365, 0.6021], ["O", "2i", 0.3235, 0.177, 0.1044], ["O", "2i", 0.3237, 0.42, 0.8464], ["O", "2i", 0.3822, 0.5102, 0.232], ["O", "2i", 0.3654, 0.7879, 0.0953], ["O", "2i", 0.4625, 0.7683, 0.326]], "relaxed_in": "r²SCAN+rVV10", "starting_structure": "a calculated one from the Materials Project"}}, "ground_state": {"method": "r²SCAN+rVV10", "program": "dft", "energy_above_hull_meV_per_atom": 33, "magnetic_order": "none"}, "notes_on_the_results": {"notes": ["The layer changes its shape when it's freed, with atoms moving by up to 0.9 Å.", "Where the edges lie is less sure than the gap, since other valleys may come close.", "In HSE06, by the DFT code, at the same positions and without spin–orbit coupling, the layer's gap is 7.73 eV, direct or nearly so. The crystal's gap in HSE06 is 7.78 eV."]}, "run_times": {"this_property": ["r²SCAN+rVV10 single point, 15 runs (46 atoms): from 9 s (36 k-points) to 14 s (16 k-points, cell with vacuum) on 16 vCPUs (AMD EPYC), summing to 2.9 min.", "r²SCAN+rVV10 relaxation in a fixed cell, 12 runs (46 atoms): from 17 s (12 k-points, cell with vacuum, 5 steps) to 50 s (12 k-points, cell with vacuum, 14 steps) on 16 vCPUs (AMD EPYC), summing to 6.0 min.", "r²SCAN+rVV10 single point with band energies, 2 runs (46 atoms, 16 k-points, cell with vacuum): 26 s (bands at 16 k-points) and 62 s (bands at 62 k-points) on 16 vCPUs (AMD EPYC).", "HSE06 single point with band energies (46 atoms, 6 k-points, bands at 1 k-point, cell with vacuum): 25 s on 32 vCPUs (AMD EPYC).", "HSE06 single point with band energies (46 atoms, 12 k-points, bands at 1 k-point): 21 s on 16 vCPUs (AMD EPYC).", "Together these used 3.1 vCPU-hours."]}}